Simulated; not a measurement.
{"property": "adsorption energy", "adsorbate": "InMe3", "adsorbate_name": "trimethylindium", "adsorbate_formula": "C3H9In", "surface": "bare MgO(100)", "series": ["Adsorption of the compounds MMe3 on bare MgO(100), changing the central atom M", "Adsorption of InMe3 on bare oxides, changing the oxide"], "definition": "The energy of the slab with one adsorbate, less those of the relaxed clean slab and the free adsorbate, so that a negative one means binding. It has no zero-point, thermal or spin–orbit term.", "method": "Plane-wave PAW DFT, with a dipole correction and Gaussian smearing of 0.01 eV, extrapolated to none. r²SCAN+rVV10 relaxed the slabs at a cutoff of 570 eV with the Γ point. rev-vdW-DF2, RPBE-D3, HSE06-D3 and ωB97M-V are self-consistent single points on those structures, at 510 eV (570 for ωB97M-V). D3 is the dftd3 library's, with zero damping for RPBE and Becke–Johnson damping for HSE06. The free adsorbate is in a box, at Γ, relaxed from a conformer that the learned potential OrbMol chose. The DFT code's cutoffs are the middle of a smooth edge, and its single points have its search for lower electronic states. The slab's runs have no spin, and that with the adsorbate was tested for a magnetic state.", "slab": "The slab was cut from the bulk crystal, with 3 planes, of which the lowest is held. Its back is bare and relaxed. Its cell has 48 Mg and 48 O, and one adsorbate on one side, which is 0.71 per nm².", "search": "The learned potential PET-MAD with D3 and another learned potential proposed poses from 240 starts and 48 further moves. DFT took a few steps in 4 trials, and went on to relax 3. The search was for the whole molecule, and didn't look for its reactions, whose products may lie much lower. Starts were put in contact, so a barrier may lie between the gas and a structure here.", "known_errors": "Against 25 measured energies of small molecules on bare MgO, TiO₂ and ZnO, r²SCAN+rVV10 passed our check. It missed them by 0.12 eV on average (20% of their mean), always binding too strongly, and changes between like cases by 0.08 eV (23%). The other methods' errors in the energies were 9% in rev-vdW-DF2, 17% in RPBE-D3, 24% in HSE06-D3 and 19% in ωB97M-V. None of those adsorbates had In, so this case counts as unchecked. In 76 adsorptions of molecules on silicon and, less often, its oxide and nitride, mostly weak ones, the mean differences from our values corrected to CCSD(T) were 8% (0.05 eV) for r²SCAN+rVV10, 10% for rev-vdW-DF2, 12% for ωB97M-V, 15% for RPBE-D3 and 17% for HSE06-D3. In 70 random cases, two searches that were at least as thorough as this one differed by over 0.05 eV in five (by up to 1.2 eV, or about 50%), and in a sixth only one of them found a minimum with the molecule whole. So a lower structure is missed in a few per cent or more. In 25 cases, 1.3 to 2 times the area moved the energy by 0.02 eV on average (1%), and 0.19 at most. In 27 cases on nine crystalline faces, a slab half as thick again moved it by 0.01 eV on average (1%) and 0.08 at most, but on rutile TiO₂(110) the thickness moved it by up to 0.3 eV (12%).", "adsorption_energy_eV": {"r²SCAN+rVV10": -1.31, "rev-vdW-DF2": -0.97, "RPBE-D3": -1.31, "HSE06-D3": -1.57, "ωB97M-V": -1.31}, "agreement": "The 5 functionals agree on the sign. They span 0.60 eV, or 46% of r²SCAN+rVV10's value.", "log10_of_the_desorption_rate_per_s": {"about": "Only an estimate, which takes the binding energy for the barrier. Its prefactor of 1e16 per second is assumed, and could be off by two or three powers of ten. Each 0.1 eV of error in the energy is about another, and r²SCAN+rVV10 mostly binds too strongly, so the true rate is probably higher, and may lie outside the range. A reaction may come first.", "150 °C": {"r²SCAN+rVV10": 0, "range_over_the_functionals": [-3, 4]}, "300 °C": {"r²SCAN+rVV10": 4, "range_over_the_functionals": [2, 7]}}, "in_r²SCAN+rVV10": {"geometry": {"about": "A bond here is a distance within 0.4 Å of the sum of two covalent radii, or 0.3 Å with H.", "binding": "Its In is bonded to 1 O of the surface.", "bonds_to_the_surface": {"adsorbate In (which had bonds to 3 C) to surface O (which had bonds to 5 Mg)": {"ang": [2.3], "bond_index_ICOBI": [0.44]}}, "height_of_its_lowest_In_over_the_outermost_Mg_and_O_ang": 2.46, "its_most_changed_bonds_free_and_adsorbed_ang": {"In–C": [[2.169, 2.202], [2.169, 2.192], [2.169, 2.191]]}, "angles_free_and_adsorbed_deg": {"at its bonded In": [[119.3, 120.0, 120.7], [112.4, 113.5, 122.5]]}, "largest_move_in_the_slab_but_for_H_ang": {"O": 0.15}, "shortest_distance_to_its_periodic_images_ang": 6.59}, "parts_of_the_energy_eV": {"straining_the_slab": 0.18, "straining_the_adsorbate": 0.21, "joining_the_two_in_those_shapes": -1.7}, "rVV10's_term_within_the_whole_eV": -0.4, "bader_charges_e": {"net_on_the_adsorbate's_atoms": -0.17, "at_its_closest_bonds_before_and_after": {"adsorbate In (which had bonds to 3 C)": [1.23, 1.27], "surface O (which had bonds to 5 Mg)": [-1.74, -1.66]}}, "dipole_of_the_free_adsorbate_debye": 0.01, "shift_of_the_vacuum_level_on_adsorption_eV": 0.33, "structure": {"about": "In Å, from the slab's nearest atom, with z along the outward normal.", "cell_ang": [[11.866, 0.0, 0.0], [0.0, 11.866, 0.0], [0.0, 0.0, 25.0]], "adsorbate": ["In -0.16 0.14 2.29", "C -1.64 1.73 2.62", "H -1.74 1.76 3.71", "H -2.64 1.55 2.22", "H -1.30 2.73 2.31", "C 1.88 0.78 2.79", "H 2.17 1.72 2.30", "H 2.64 0.03 2.56", "H 1.90 0.97 3.86", "C -0.91 -1.86 2.77", "H -1.13 -1.86 3.84", "H -1.85 -2.13 2.27", "H -0.18 -2.65 2.57"], "nearest_atoms_of_the_slab": ["O 0.00 0.00 0.00", "Mg -1.51 -1.52 -0.16", "Mg 1.52 1.51 -0.16", "Mg -1.53 1.53 -0.14", "O 2.97 -0.01 -0.18", "O 0.01 -2.97 -0.18", "O 0.01 2.97 -0.16", "O -2.97 -2.98 -0.16", "O -2.98 2.98 -0.18", "O -2.97 0.00 -0.16", "O 2.98 2.97 -0.16", "Mg -4.46 1.49 -0.20", "Mg -1.49 4.46 -0.20", "Mg 1.52 -1.52 -0.20", "Mg 4.46 1.48 -0.19", "Mg -1.48 -4.46 -0.19", "Mg 4.46 -1.48 -0.20", "Mg -4.45 -1.48 -0.19", "Mg 1.48 -4.46 -0.20", "Mg 1.48 4.45 -0.19"]}}, "orbital_levels_from_the_vacuum_eV": {"about": "A thin slab's edges differ from a thick crystal's, and may be those of either face. An empty level within 1.2 eV of the vacuum is left out.", "r²SCAN+rVV10": {"clean_slab_over_the_whole_zone": {"highest_filled": -5.45, "lowest_empty": -1.36}, "free_adsorbate": {"highest_filled": -6.04, "lowest_empty": -1.29}, "with_the_adsorbate_on_the_mesh": {"highest_filled": -5.78, "lowest_empty": -1.64, "shares_of_those_on_the_adsorbate": [0.05, 0.1]}}, "HSE06": {"clean_slab_over_the_whole_zone": {"highest_filled": -6.1, "lowest_empty": -1.22}, "free_adsorbate": {"highest_filled": -6.61, "lowest_empty": -1.21}, "with_the_adsorbate_on_the_mesh": {"highest_filled": -6.35, "lowest_empty": -1.52, "shares_of_those_on_the_adsorbate": [0.88, 0.09]}}}, "runs_below": "They are those on the slab with its adsorbate, and any that ran out of memory. The references' had like inputs, and are left out with their warnings. The first steps were stopped after six on purpose, which the DFT code can call a failure.", "run_times": ["relaxations with a learned potential, and not DFT (109 atoms): 25 s on one shared H100.", "search for poses with the learned potential PET-MAD-S 1.6.0 and D3 (109 atoms): 978 s on 16 vCPUs (Intel Xeon).", "r²SCAN+rVV10 first steps from several poses in the DFT code (109 atoms): 405 s on 8 vCPUs (AMD EPYC).", "r²SCAN+rVV10 relaxation, 3 runs (109 atoms): 40 to 408 s each on 8 vCPUs (AMD EPYC).", "r²SCAN+rVV10 single point, 2 runs (109 atoms): 156 to 223 s each on 8 vCPUs (AMD EPYC).", "rev-vdW-DF2 and RPBE single points (109 atoms): 47 s on 8 vCPUs (AMD EPYC).", "HSE06 single point (109 atoms): 17 s on one H200.", "ωB97M-V single point (109 atoms): 24 s on one H200."]}